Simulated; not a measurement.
{"formula": "K2Ga2As2O", "space_group": "C2/m", "property": "refractive index and optical absorption", "method": {"name": "r²SCAN by independent particles, moved to HSE06's gap, without excitons, local fields, phonons or spin–orbit coupling", "program": "dft", "known_error": "In our tests on 54 crystals with direct gaps over 1.2 eV, it missed the refractive index measured below the gap by 3% on average, while Abbe numbers were about a quarter too high, and absorption near the edge was often only half the measured."}, "notes": ["The onsets share the error of HSE06's gap. In our tests on 150 semiconductors to which it gave 1 to 4 eV, HSE06 missed the measured gap by 0.3 eV on average, and was up to about 1 eV too narrow in ionic ones.", "Coordinates of k are in the reciprocal axes of the conventional cell.", "The remaining notes are on the crystal's structure and ground state.", "The gap in r²SCAN is typically 20 to 30% too narrow, by our tests."], "caution": "Some of these results are doubtful; see the notes after them.", "values": {"refractive_index_at_long_wavelengths": 2.57, "electronic_permittivity": 6.6, "refractive_index_at_589_nm": 2.97, "refractive_index_at_589_nm_by_polarisation": {"at 12° from a": 2.45, "at 19° from c": 3.05, "along b": 3.34}, "birefringence_at_long_wavelengths": 0.526, "birefringence_at_589_nm": 0.885, "abbe_number": null, "onset_of_direct_absorption_at_1_per_μm_eV": 2.11, "onset_above_band_gap_eV": 0.42, "onset_of_direct_absorption_at_10_per_μm_eV": 2.85, "direct_absorption_at_589_nm_per_μm": 0.87, "efficiency_of_an_ideal_solar_cell_0.5_μm_thick_by_direct_absorption_percent": 18.9}, "structure": {"cell": {"a": 12.035, "b": 3.997, "c": 7.67, "beta": 120.58}, "sites": [["K", "4i", 0.4469, 0, 0.691], ["Ga", "4i", 0.1721, 0, 0.0616], ["As", "4i", 0.1988, 0, 0.7514], ["O", "2a", 0, 0, 0]], "relaxed_in": "r²SCAN", "starting_structure": "a calculated one from the Alexandria database"}, "ground_state": {"method": "r²SCAN", "program": "dft", "energy_above_hull_meV_per_atom": 6, "magnetic_order": "none"}, "notes_on_the_results": {"notes": ["Every transition is moved up by 0.35 eV, which makes the least direct gap 1.83 eV, as in HSE06. The band gap in HSE06 is 1.70 eV, and without phonons nothing is absorbed between the two.", "The transition across r²SCAN's least direct gap, at a point near k = (0.83, 0, −0.72), is weak: its Kane energy 2|p|²/m is 0.28 eV, as a mean over polarisations. The first transition at that point whose mean Kane energy is 1 eV or more lies 1.03 eV higher.", "Some polarisation reaches 1 per μm at 1.86 eV, and at 2.52 eV all of them do, a spread of 0.66 eV. The first polarisation lies along b and the last along a, 90° apart.", "Up to 9 eV, the mean ε₂, smoothed by 0.1 eV, has peaks of 8.5 at 3.8 eV, 9.0 at 5.1 eV and 8.2 at 6.7 eV.", "Light of 589 nm lies above the direct gap, so the index there is the real part of a complex one, which we haven't tested and which can change fast with the wavelength. The mean index rises by 0.2120 from 656 to 486 nm, for an Abbe number of 9.3, which doesn't count, since the crystal absorbs at or near those wavelengths.", "Sunlight (AM1.5G) offers 22.6 mA/cm² above the band gap of 1.70 eV, of which a film 500 nm thick on a mirror, with no reflection at its front, absorbs 14.8 by direct transitions. With only the radiative loss of a perfect absorber with that gap, a film's efficiency would be 18.9%.", "Spin–orbit coupling, which is left out, narrows the band gap by 0.06 eV, and may move the onsets by as much."]}, "run_times": {"this_property": ["HSE06 single point with band energies (7 atoms, 108 k-points, bands at 4 k-points): 10 s on 16 vCPUs (AMD EPYC).", "r²SCAN single point with independent-particle optics (7 atoms, 108 k-points, 71 bands, k·p interpolation between the k-points): 35 s on 4 vCPUs (Intel Xeon).", "r²SCAN single point with independent-particle optics (7 atoms, 108 k-points, 1 k-point for the optics, 11 empty bands): 13 s on 4 vCPUs (Intel Xeon).", "Together these used 5.9 vCPU-minutes."]}}